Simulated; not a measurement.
{"formula": "Hf2Sb2S7", "space_group": "Imm2", "property": "Mössbauer parameters", "of": {"nucleus": "121Sb"}, "method": {"name": "r²SCAN+rVV10", "program": "dft", "known_error": "In our tests its isomer shifts missed 16 measured ones by 0.5 mm/s on average, and its quadrupole couplings missed 83 measured ones of various elements, three of them Sb's, by 10% in the median."}, "notes": ["The parameters are for atoms at rest. Velocities are for the γ ray of 37.13 keV. The coupling is eQVzz, for the ground level's tabulated quadrupole moment Q of −543 mb (Stone, IAEA, INDC(NDS)-0833, 2021).", "The isomer shift is against InSb, from the density at the nucleus by a straight line that is fitted to the measured shifts of 16 sites. In our tests that line put InSb itself at +0.47 mm/s, and not at zero. How well it ranks similar crystals hasn't been tested.", "Spin–orbit coupling is left out, which can move the gradients at and beside Hf and Sb. In our tests it moved some heavy elements' by next to nothing, and Bi's in Bi₂Se₃ by over half.", "The remaining notes are on the crystal's structure and ground state.", "The gap in r²SCAN+rVV10 is typically 20 to 30% too narrow, by our tests."], "caution": "The crystal's structure or ground state is in some doubt; see the notes after the results.", "values": {"sites": {"Sb": {"isomer_shift_mm_per_s": -4.5, "quadrupole_coupling_mm_per_s": 9.67, "Vzz_1e21_V_per_m2": -22.1, "asymmetry": 0.48, "Vzz_axis": "at 50° to its shortest bond (to S)"}}}, "structure": {"cell": {"a": 3.657, "b": 13.549, "c": 11.287}, "sites": [["Hf", "2a", 0, 0, 0], ["Hf", "2b", 0, 0.5, 0.2073], ["Sb", "4d", 0, 0.2152, 0.4946], ["S", "2a", 0, 0, 0.5453], ["S", "4d", 0, 0.1114, 0.8259], ["S", "4d", 0, 0.3078, 0.1411], ["S", "4d", 0, 0.3897, 0.5859]], "relaxed_in": "r²SCAN+rVV10", "starting_structure": "a calculated one from the Alexandria database"}, "ground_state": {"method": "r²SCAN+rVV10", "program": "dft", "energy_above_hull_meV_per_atom": 116, "magnetic_order": "none"}, "notes_on_the_results": {"notes": ["By Löwdin's projections, Sb's valence shell holds 1.83 s and 2.44 p electrons, of which the p orbital along the axis of Vzz holds 0.95 electrons, and the two across it 0.74 each on average. These counts move charge from anions to cations, so they compare only between sites with like neighbours, and to about 0.03 electron. In our tests such counts followed large changes of a gradient, but not always those of about 10%. In a few test crystals an s electron was worth about −19 mm/s of shift, and a p electron +1.", "The remaining notes are on the crystal's structure and ground state.", "The crystal's relaxation moved far from the starting structure."]}, "run_times": {"this_property": ["r²SCAN+rVV10 single point with electric field gradients (11 atoms, 160 k-points): 46 s on 4 vCPUs (AMD EPYC).", "r²SCAN+rVV10 single point (11 atoms, 160 k-points): 51 s on 4 vCPUs (AMD EPYC).", "Together these used 6.5 vCPU-minutes."]}}